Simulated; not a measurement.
{"formula": "Sr6AsS4", "space_group": "Cmcm", "property": "Bader charges", "method": {"name": "r²SCAN+rVV10, with Bader's analysis of the density", "program": "our DFT code", "known_error": "In our tests on over 100 crystals, our DFT code's and VASP's mean charges of an element differed by 0.01 e in the median, and by about 0.3 e at most, in perchlorates, where our DFT code's match a calculation with all the electrons."}, "notes": ["Sites are numbered by element in the order of the structure's list, and are given only where an element's atoms differ by 0.05 e or more.", "A Bader charge is not an oxidation state: in a salt it's usually smaller, and in an alloy it also counts how the atoms share the space.", "Our own script averages the atoms' charges, and gives any maximum of the density on a bond between two like atoms of a non-metal or metalloid to those atoms.", "Electrons between the atoms, as in an electride, count as an atom's unless the density has a maximum there.", "The remaining notes are on the crystal's structure and ground state.", "r²SCAN+rVV10 can give a metal moments that are too large, or that the real one lacks, and can choose the wrong order."], "caution": "The crystal's structure or ground state is in some doubt; see the notes after the results.", "values": {"mean_charges_e": {"Sr": 1.43, "As": -2.07, "S": -1.55}, "charges_of_unlike_sites_e": {"Sr1": 1.51, "Sr2": 1.33, "Sr3": 1.51, "Sr4": 1.36}, "mean_basin_volumes_Å3": {"Sr": 20.7, "As": 49.5, "S": 35.8}, "electrons_outside_the_atoms_per_formula_unit": 0.31}, "structure": {"cell": {"a": 4.3, "b": 13.972, "c": 21.493}, "sites": [["Sr", "4a", 0, 0, 0], ["Sr", "4c", 0, 0.1776, 0.25], ["Sr", "8f", 0, 0.2731, 0.5855], ["Sr", "8f", 0, 0.4545, 0.1667], ["As", "4c", 0, 0.8408, 0.25], ["S", "8f", 0, 0.0926, 0.123], ["S", "8f", 0, 0.3622, 0.0426]], "relaxed_in": "r²SCAN+rVV10", "starting_structure": "a calculated one from the Alexandria database"}, "ground_state": {"method": "r²SCAN+rVV10", "program": "our DFT code", "energy_above_hull_meV_per_atom": 47, "magnetic_order": "ferromagnetic", "kind_of_order_is_decided_in_this_method": false}, "notes_on_the_results": {"notes": ["The density has maxima away from the nuclei, whose 0.31 electrons per formula unit belong to no atom.", "The remaining notes are on the crystal's structure and ground state.", "The magnetic order is undecided, since a rougher run with opposed spins, which are slight within the atomic spheres, ended near or below parallel spins and wasn't followed up.", "The ground state's bands, in r²SCAN+rVV10, touch or overlap only slightly, and that functional can close a real gap."]}, "run_times": {"this_property": ["Our DFT code, r²SCAN+rVV10 single point with Bader charges (22 atoms, 160 k-points, spin-polarised): 1.8 min on 16 vCPUs (Intel Xeon)."]}}